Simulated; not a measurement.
{"formula": "Sc3Zn2Al", "space_group": "P4/mmm", "property": "magnetic ground state among collinear orders", "method": {"name": "r²SCAN", "program": "dft", "known_error": "On metals with no moment on V to Ni or in an f shell in our tests, it told rightly whether a magnet has a net moment or is an antiferromagnet in 4 of 7, gave moments to 7 of 18 that have no magnetic order, and made weak magnets' moments several times too large. Its competing phases and elements may have used any of our builds. Put on one zero, their energies agreed within 0.13 meV per atom in nine of ten, but about one magnetic run in fifty ended in another state."}, "structure": {"cell": {"a": 3.338, "c": 10.087}, "sites": [["Sc", "1a", 0, 0, 0], ["Sc", "2g", 0, 0, 0.3266], ["Zn", "2h", 0.5, 0.5, 0.1637], ["Al", "1d", 0.5, 0.5, 0.5]], "relaxed_in": "r²SCAN", "starting_structure": "a calculated one from the Alexandria database"}, "values": {"magnetic_order": "none", "kind_of_order_is_decided_in_this_method": true, "net_moment_μB_per_formula_unit": 0.0}, "ground_state": {"method": "r²SCAN", "program": "dft", "energy_above_hull_meV_per_atom": 0}, "notes_on_the_results": {"notes": ["No lower state came from starting with parallel or opposed spins."]}}